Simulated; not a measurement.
{"formula": "BaCuPdF6", "space_group": "C2", "property": "relaxed structure and formation energy", "method": {"name": "r²SCAN+U (U = 3 eV on Cu)", "program": "dft", "known_error": "On oxides, oxysalts and halides of mono- and divalent Cu in our tests, each left out of the fit of its elements' energies, it missed measured formation enthalpies by 0.02 eV per atom on average. Its competing phases and elements may have used any of our builds. Put on one zero, their energies agreed within 0.13 meV per atom in nine of ten, but about one magnetic run in fifty ended in another state."}, "notes": ["DFT took every step of the relaxation. No distortion of lower symmetry was looked for, except any that an order of spins or orbitals brings, so the crystal may be unstable against one.", "The hull is built from a list of measured and predicted phases of these elements, in the same method. Most of those were relaxed by a learned potential and then loosely by DFT, which in a few left the potential's cell as it was.", "The energies of the metals with a U, and of O₂, F₂ and Cl₂, each have a shift that is fitted to measured formation enthalpies.", "A label such as F1 counts that element's sites, in the structure's order.", "The formation energy is relative to bcc Ba, Cu's fitted energy, fcc Pd (ferromagnetic in r²SCAN, unlike the real metal; the moments lower that metal by about 10 meV per Pd atom) and F₂'s fitted energy.", "Our list of phases has no other structure of this formula, so none was compared.", "r²SCAN+U can choose the wrong magnetic order, or give one to a crystal that really has none.", "Where Cu is beyond divalent, the gap and the moments can be false: r²SCAN with a U gave both to LaCuO₃, whose films are paramagnetic metals (Wang et al., arXiv:2504.07369, 2025)."], "caution": "Some of these results are doubtful; see the notes after them.", "values": {"formation_energy_eV_per_atom": -2.469, "energy_above_hull_meV_per_atom": 53, "band_gap_eV": 2.27, "gap_is_direct": false, "least_direct_gap_eV": 2.31, "density_g_per_cm3": 4.73, "volume_Å3_per_atom": 16.44, "magnetic_order": "ferrimagnetic", "kind_of_order_is_decided_in_this_method": false, "net_moment_μB_per_formula_unit": 1.0, "dimensions_of_bonding": 3, "is_polar": true, "nearest_neighbours_Å": {"Cu–F": 1.94, "Pd–F": 2.14, "Ba–F": 2.58}, "neighbours": {"Ba": "6 F (2 at 2.58, 2 at 2.62 and 2 at 2.63 Å) [BaF₆ octahedron, angles 84 to 101°]", "Cu": "6 F (4 at 1.94 and 2 at 2.26 Å) [CuF₆ octahedron, uneven bonds, angles 83 to 95°]", "Pd": "6 F (2 at 2.14, 2 at 2.19 and 2 at 2.20 Å) [PdF₆ octahedron, angles 75 to 101°]", "F1": "1 Cu at 1.94 Å, 1 Pd at 2.20 Å (Cu–F–Pd 99°) and 1 Ba at 2.62 Å", "F2": "1 Cu at 1.94 Å, 1 Pd at 2.19 Å (Cu–F–Pd 102°) and 1 Ba at 2.63 Å", "F3": "1 Pd at 2.14 Å, 1 Cu at 2.26 Å (Pd–F–Cu 94°) and 1 Ba at 2.58 Å"}, "shortest_distances_of_other_pairs_Å": {"Cu–Pd": 3.15}, "lowest_mixture_of_other_formulas": [{"formula": "BaCuF4", "space_group": "Cmc2_1", "share_of_atoms": 0.667, "formation_energy_eV_per_atom": -3.07, "structure_is_from": "the Materials Project"}, {"formula": "PdF2", "space_group": "Pa-3", "share_of_atoms": 0.333, "formation_energy_eV_per_atom": -1.426, "structure_is_from": "the Materials Project"}], "energy_above_that_mixture_meV_per_atom": 53}, "structure": {"cell": {"a": 5.689, "b": 9.333, "c": 5.578, "beta": 92.34}, "sites": [["Ba", "2a", 0, 0, 0], ["Cu", "2b", 0, 0.3238, 0.5], ["Pd", "2b", 0, 0.6616, 0.5], ["F", "4c", 0.1353, 0.4744, 0.7007], ["F", "4c", 0.1694, 0.1794, 0.6867], ["F", "4c", 0.187, 0.8078, 0.7345]], "relaxed_in": "r²SCAN+U (U = 3 eV on Cu)", "before_relaxation": {"source": "a calculated one from the Alexandria database", "space_group": "C2", "cell": {"a": 5.832, "b": 9.403, "c": 5.641, "beta": 93.01}, "sites": [["Ba", "2a", 0, 0, 0], ["Cu", "2b", 0, 0.3223, 0.5], ["Pd", "2b", 0, 0.66, 0.5], ["F", "4c", 0.1348, 0.4718, 0.704], ["F", "4c", 0.1699, 0.177, 0.683], ["F", "4c", 0.1783, 0.8048, 0.741]]}}, "notes_on_the_results": {"notes": ["Through its 6 F, Ba shares corners with 6 Cu and 6 Pd. Through its 6 F, Cu shares edges with 3 Pd, and corners with 6 Ba. Through its 6 F, Pd shares edges with 3 Cu, and corners with 6 Ba.", "Started from a learned potential's guess instead, DFT relaxes the crystal into another form, which isn't clearly lower.", "The PdF₂ in the mixture lies 2 meV per atom below its usual form, which is in space group P4_2/mnm (COD 2310524).", "The magnetic order is undecided, since the lowest states are too close to rank with confidence.", "The gap depends on the order: in r²SCAN+U and on the same k-points, another state, with opposed spins and no net moment, has a gap that is 0.09 eV narrower.", "Occupations of the d shells' natural orbitals, out of 1 for each spin, with U = 3 eV on Cu: Cu, majority 1.00 × 2, 0.99 × 3 and minority 1.00 × 3, 0.99, 0.20.", "The electrons with a U may settle in several states, and this is the lowest that a search found in this cell.", "The band gap is indirect, from a point near k = (0.33, 0.97, −0.15) to the zone-boundary point k = (0, 1, 0.5). Both edges of the gap belong to the majority spin. The least direct gap within one spin lies at the zone-boundary point k = (0, 0, 0.5). Here k is in the reciprocal axes of the conventional cell.", "The crystal has moments on Pd, which has no U, and in our tests on such compounds the gap in r²SCAN+U was typically a third of HSE06's."]}, "run_times": {"relaxation_and_ground_state": ["The learned potential PET-MAD, first guess at the structure, which DFT may not use (9 atoms): 17 s on 4 vCPUs (AMD EPYC).", "r²SCAN+U single point, 24 runs: from 12 s (9 atoms, 60 k-points, light settings) to 41 s (18 atoms, 32 k-points, spin-polarised, light settings) on 4 vCPUs (AMD EPYC), summing to 9.7 min.", "r²SCAN+U single point, 12 runs (spin-polarised): from 10 s (18 atoms, 32 k-points, light settings) to 30 s (18 atoms, 128 k-points) on 16 vCPUs (AMD EPYC), summing to 3.6 min.", "r²SCAN+U search for the lowest filling of the orbitals, 4 runs (9 atoms, 3×3×3 k-mesh, spin-polarised, light settings): 17 to 36 s each on 4 vCPUs (AMD EPYC), summing to 91 s.", "r²SCAN+U relaxation, 4 runs (spin-polarised): from 12 s (9 atoms, 60 k-points, 3 steps) to 51 s (18 atoms, 128 k-points, 5 steps) on 16 vCPUs (AMD EPYC), summing to 1.8 min.", "r²SCAN+U relaxation (9 atoms, 45 k-points, spin-polarised, 6 steps): 36 s on 4 vCPUs (AMD EPYC).", "r²SCAN+U single point with band energies, 2 runs (9 atoms, 256 k-points, spin-polarised): 25 s (bands at 51 k-points) and 28 s (bands at 115 k-points) on 16 vCPUs (AMD EPYC).", "Together these used 2.5 vCPU-hours."]}}